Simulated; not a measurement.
{"formula": "Cr4Si4O13", "space_group": "P-1", "property": "relaxed structure and formation energy", "method": {"name": "r²SCAN+U (U = 1 eV on Cr)", "program": "dft", "known_error": "On oxides and halides with a U in our tests, it missed measured formation enthalpies by 0.03 eV per atom and volumes by 1% on average. Its competing phases and elements may have used any of our builds. Put on one zero, their energies agreed within 0.13 meV per atom in nine of ten, but about one magnetic run in fifty ended in another state."}, "notes": ["The hull is built from a list of measured and predicted phases of these elements, in the same method. Most of those were relaxed by a learned potential and then loosely by DFT, which in a few left the potential's cell as it was.", "The energies of the metals with a U, and of O₂, F₂ and Cl₂, each have a shift that is fitted to measured formation enthalpies.", "A label such as Cr1 counts that element's sites, in the structure's order.", "The formation energy is relative to Cr's fitted energy, diamond Si and O₂'s fitted energy.", "Its gap is called direct or indirect in the zone of the magnetic cell, which is twice as large as the crystal's primitive cell and folds its bands.", "In our tests on oxides, the gap in r²SCAN with a U missed measured ones by 0.5 eV on average, and was about as often too wide as too narrow.", "r²SCAN+U can choose the wrong magnetic order, or give one to a crystal that really has none."], "caution": "Some of these results are doubtful; see the notes after them.", "values": {"formation_energy_eV_per_atom": -2.615, "energy_above_hull_meV_per_atom": 110, "band_gap_eV": 1.37, "gap_is_direct": true, "least_direct_gap_eV": 1.37, "density_g_per_cm3": 3.77, "volume_Å3_per_atom": 11.08, "magnetic_order": "antiferromagnetic", "kind_of_order_is_decided_in_this_method": true, "net_moment_μB_per_formula_unit": 0.0, "dimensions_of_bonding": 3, "is_polar": false, "nearest_neighbours_Å": {"Si–O": 1.59, "Cr–O": 1.96}, "neighbours": {"Cr1 and Cr3": "6 O at 1.96 to 2.13 Å [CrO₆ octahedron, angles 74 to 108°]", "Cr2": "6 O (4 at 1.96 to 2.16 and 2 at 2.50 to 2.69 Å) [1 more O at 3.13 Å]", "Cr4": "6 O (4 at 2.04 to 2.11, 1 at 2.49 and 1 at 2.80 Å) and 1 Si at 2.67 Å [1 more O at 3.06 Å]", "Si1, Si2, Si3 and Si4": "4 O at 1.59 to 1.65 Å [SiO₄, with angles of 94 to 119°]", "O1 and O9": "2 Si at 1.59 to 1.61 Å (139 to 142° apart)", "O2, O5, O6, O7, O8, O10 and O13": "1 Si at 1.61 to 1.65 Å and 2 Cr at 1.96 to 2.16 Å", "O3, O4 and O12": "1 Si at 1.64 to 1.65 Å and 3 Cr (2 at 2.03 to 2.13 and 1 at 2.49 to 2.69 Å)", "O11": "2 Si at 1.62 Å (127° apart) and 1 Cr at 2.80 Å"}, "shortest_distances_of_other_pairs_Å": {"Si–Si": 2.91, "Cr–Cr": 3.15}, "lowest_mixture_of_other_formulas": [{"formula": "SiO2", "space_group": "P3_221", "share_of_atoms": 0.571, "formation_energy_eV_per_atom": -3.12, "structure_is_from": "the Materials Project"}, {"formula": "Cr2O3", "space_group": "R-3c", "share_of_atoms": 0.397, "formation_energy_eV_per_atom": -2.375, "structure_is_from": "the Materials Project"}, {"formula": "Cr", "share_of_atoms": 0.032}], "energy_above_that_mixture_meV_per_atom": 110}, "structure": {"cell": {"a": 7.014, "b": 7.573, "c": 9.725, "alpha": 69.29, "beta": 78.86, "gamma": 75.91}, "sites": [["Cr", "2i", 0.0816, 0.0185, 0.1331], ["Cr", "2i", 0.0824, 0.6926, 0.5015], ["Cr", "2i", 0.4153, 0.3089, 0.5194], ["Cr", "2i", 0.409, 0.9204, 0.8817], ["Si", "2i", 0.1231, 0.3581, 0.8089], ["Si", "2i", 0.2406, 0.3228, 0.2267], ["Si", "2i", 0.2262, 0.9292, 0.6619], ["Si", "2i", 0.4559, 0.6197, 0.1972], ["O", "2i", -0.0502, 0.5249, 0.8405], ["O", "2i", 0.0002, 0.0579, 0.6457], ["O", "2i", 0.0858, 0.1408, 0.9044], ["O", "2i", 0.159, 0.4095, 0.6283], ["O", "2i", 0.1781, 0.8192, 0.8408], ["O", "2i", 0.2198, 0.2742, 0.406], ["O", "2i", 0.2807, 0.1466, 0.1622], ["O", "2i", 0.3103, 0.7862, 0.5652], ["O", "2i", 0.318, 0.3687, 0.8648], ["O", "2i", 0.3272, 0.8202, 0.1044], ["O", "2i", 0.4263, 0.4334, 0.1645], ["O", "2i", 0.4154, 0.5879, 0.3763], ["O", "2i", 0.3939, 0.0501, 0.6599]], "relaxed_in": "r²SCAN+U (U = 1 eV on Cr)", "before_relaxation": {"source": "a calculated one from the Materials Project", "space_group": "P-1", "cell": {"a": 6.979, "b": 7.779, "c": 9.953, "alpha": 67.5, "beta": 82.62, "gamma": 79.43}, "sites": [["Cr", "2i", 0.0623, 0.0487, 0.1281], ["Cr", "2i", 0.0719, 0.6979, 0.4926], ["Cr", "2i", 0.4254, 0.3069, 0.5087], ["Cr", "2i", 0.4377, 0.9409, 0.8799], ["Si", "2i", 0.1307, 0.3527, 0.789], ["Si", "2i", 0.2167, 0.3555, 0.2185], ["Si", "2i", 0.2376, 0.9203, 0.6669], ["Si", "2i", 0.4277, 0.6655, 0.2015], ["O", "2i", 0.0073, 0.5386, 0.8098], ["O", "2i", 0.0098, 0.0359, 0.6496], ["O", "2i", 0.0516, 0.1572, 0.8975], ["O", "2i", 0.1452, 0.3967, 0.6109], ["O", "2i", 0.2142, 0.8205, 0.8489], ["O", "2i", 0.2428, 0.268, 0.3934], ["O", "2i", 0.2508, 0.2056, 0.1403], ["O", "2i", 0.3029, 0.7779, 0.5776], ["O", "2i", 0.3428, 0.3359, 0.8415], ["O", "2i", 0.3433, 0.888, 0.1073], ["O", "2i", 0.3563, 0.5208, 0.1447], ["O", "2i", 0.3978, 0.602, 0.3799], ["O", "2i", 0.4093, 0.0502, 0.6531]]}}, "notes_on_the_results": {"notes": ["DFT reaches this structure both by itself and after a learned potential has taken the relaxation's first steps. No distortion of lower symmetry was looked for, except any that an order of spins or orbitals brings, so the crystal may be unstable against one.", "The crystal's relaxation moved far from the starting structure.", "Through its 6 O, Cr1 shares edges with 3 Cr and 1 Si, and corners with 2 Cr (Cr–O–Cr 127 to 128°) and 4 Si. Through their 6 O, Cr2 and Cr3 each share edges with 4 Cr, and corners with 1 Cr (Cr–O–Cr 127 to 135°) and 6 Si. Through its 6 O, Cr4 shares edges with 2 Cr and 2 Si, and corners with 2 Cr (Cr–O–Cr 128 to 135°) and 3 Si. Through their 4 O, Si1 and Si4 each share corners with 6 Cr and 2 Si (Si–O–Si 127 to 142°). Through its 4 O, Si2 shares an edge with 1 Cr, and corners with 3 Cr and 2 Si (Si–O–Si 127 to 142°). Through its 4 O, Si3 shares edges with 2 Cr, and corners with 4 Cr.", "No other structure of this formula was found to lie lower.", "The lowest calculated mixture of competing phases rests on the fitted energy of Cr, with which that metal's compounds are usually off by 0.1 eV for each of its atoms, and seldom by over 0.3. Alloys and other metal-rich compounds of Cr are left out in r²SCAN+U, and one of them might lower the mixture.", "Occupations of the d shells' natural orbitals, out of 1 for each spin, with U = 1 eV on Cr: Cr1, majority 0.98 × 3, 0.32, 0.29 and minority 0.23, 0.21, 0.09, 0.07, 0.06; Cr2, majority 0.99, 0.98, 0.97, 0.96, 0.22 and minority 0.15, 0.07, 0.05, 0.04, 0.03; Cr3, majority 0.98 × 3, 0.31, 0.30 and minority 0.22, 0.20, 0.08, 0.07, 0.06; Cr4, majority 0.99, 0.98, 0.97, 0.95, 0.23 and minority 0.15, 0.07, 0.05, 0.04 × 2.", "The electrons with a U may settle in several states, and this is the lowest that a search found in this cell."]}, "run_times": {"relaxation_and_ground_state": ["The learned potential PET-OMat, first guess at the structure, which DFT may not use (42 atoms): 19 s on 4 vCPUs (AMD EPYC).", "r²SCAN+U single point, 79 runs (spin-polarised): from 9 s (42 atoms, 18 k-points, light settings) to 3.0 min (42 atoms, 96 k-points) on 16 vCPUs, summing to 33 min.", "r²SCAN+U search for the lowest filling of the orbitals, 3 runs (spin-polarised, light settings): from 25 s (84 atoms, 4 k-points) to 60 s (42 atoms, 8 k-points) on 16 vCPUs (AMD EPYC), summing to 2.2 min.", "r²SCAN+U relaxation, 4 runs (spin-polarised): from 19 s (42 atoms, 18 k-points, 2 steps) to 64 s (84 atoms, 12 k-points, 7 steps) on 16 vCPUs (AMD EPYC), summing to 2.8 min.", "r²SCAN+U single point with band energies, 2 runs (84 atoms, 48 k-points, spin-polarised): 2.5 min (bands at 59 k-points) and 3.1 min (bands at 84 k-points) on 16 vCPUs (AMD EPYC).", "Together these used 12 vCPU-hours."]}}